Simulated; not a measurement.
{"formula": "Sn2TeSe3", "space_group": "Pmn2_1", "property": "electric field gradients and quadrupole couplings", "method": {"name": "r²SCAN+rVV10", "program": "dft", "known_error": "In our tests on 74 crystals, 83 quadrupole couplings of various elements lay typically 10% from the measured ones, and within 25% four times in five, though small ones can be far off."}, "notes": ["The gradients are for atoms at rest. Vzz is the tensor's principal value of largest size. A site's number counts its element's sites in the structure's order.", "Spin–orbit coupling is left out, which can move the gradients at and beside Sn and Te. In our tests it moved some heavy elements' by next to nothing, and Bi's in Bi₂Se₃ by over half."], "caution": "Some of these results are doubtful; see the notes after them.", "structure": {"cell": {"a": 3.911, "b": 6.745, "c": 12.654}, "sites": [["Sn", "2a", 0, 0.0813, -0.001], ["Sn", "2a", 0, 0.4138, 0.5], ["Te", "2a", 0, 0.749, 0.3566], ["Se", "2a", 0, 0.0811, 0.623], ["Se", "2a", 0, 0.4149, 0.1229], ["Se", "2a", 0, 0.751, 0.8773]], "relaxed_in": "r²SCAN+rVV10", "starting_structure": "a calculated one from the Open Quantum Materials Database"}, "values": {"sites": {"Sn1": {"Vzz_1e21_V_per_m2": 1.03, "asymmetry": 0.09}, "Sn2": {"Vzz_1e21_V_per_m2": -2.19, "asymmetry": 0.28}, "Te": {"Vzz_1e21_V_per_m2": 4.62, "asymmetry": 0.35}, "Se1": {"Vzz_1e21_V_per_m2": -8.07, "asymmetry": 0.12, "Vzz_axis": "along c"}, "Se2": {"Vzz_1e21_V_per_m2": -8.37, "asymmetry": 0.01, "Vzz_axis": "at 61° to its shortest bond (to Sn)"}, "Se3": {"Vzz_1e21_V_per_m2": -7.68, "asymmetry": 0.28, "Vzz_axis": "along c"}}}, "ground_state": {"method": "r²SCAN+rVV10", "program": "dft", "energy_above_hull_meV_per_atom": 30, "magnetic_order": "none"}, "notes_on_the_results": {"notes": ["By Löwdin's projections, Se1's p orbital along the axis of Vzz holds 1.57 electrons, and the two across it 1.43 each on average; Se2's p orbital along the axis of Vzz holds 1.57 electrons, and the two across it 1.43 each on average; Se3's p orbital along the axis of Vzz holds 1.58 electrons, and the two across it 1.44 each on average. These counts move charge from anions to cations, so they compare only between sites with like neighbours, and to about 0.03 electron. In our tests an imbalance of under 0.2 electron followed the gradient poorly.", "At Sn1, Sn2 and Te, a coarser mesh of k-points may change the gradient by up to a quarter, or by 0.04 × 10²¹ V/m² where it is small.", "The remaining notes are on the crystal's structure and ground state.", "The ground state's bands, in r²SCAN+rVV10, touch or overlap only slightly, and that functional can close a real gap."]}, "run_times": {"this_property": ["r²SCAN+rVV10 single point with electric field gradients, 2 runs (12 atoms): 21 s (270 k-points) and 34 s (616 k-points) on 16 vCPUs (AMD EPYC).", "r²SCAN+rVV10 single point (12 atoms, 270 k-points): 31 s on 16 vCPUs (AMD EPYC).", "Together these used 23 vCPU-minutes."]}}